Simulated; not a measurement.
{"formula": "BiCuOS", "space_group": "C222_1", "property": "band gap", "method": {"name": "HSE06, without phonons or spin–orbit coupling, but for the values that name the coupling", "program": "dft", "known_error": "In our tests on 56 compounds of Tl, Pb or Bi, HSE06 without spin–orbit coupling missed the measured gap by 0.5 eV on average, and was usually too wide."}, "notes": ["HSE06's band edges were sought on its k-mesh, at points where the ground state's bands lie at or near their edges, and where its own levels pointed to a narrower gap. So a place that symmetry doesn't fix is usually taken from those bands, and is only rough.", "The change that spin–orbit coupling makes to the gap is from HSE06 made self-consistent with it.", "In our tests on 16 gaps under 4 eV, HSE06 with the coupling was 0.2 eV narrower than measured on average, and it can be 1 eV narrower in an ionic crystal.", "Coordinates of k are in the reciprocal axes of the conventional cell."], "structure": {"cell": {"a": 5.57, "b": 19.814, "c": 5.564}, "sites": [["Bi", "8c", 0.2442, 0.1871, 0.4975], ["Cu", "4a", 0.2203, 0, 0], ["Cu", "4b", 0, 0.4225, 0.25], ["O", "4b", 0, 0.2505, 0.25], ["O", "4b", 0, 0.7499, 0.25], ["S", "8c", 0.2323, 0.1072, 0.0135]], "relaxed_in": "r²SCAN", "starting_structure": "a calculated one from the Open Quantum Materials Database"}, "values": {"band_gap_eV": 1.85, "gap_type": "indirect", "valence_top_at": "near k = (0.48, 0.07, 0.47)", "conduction_bottom_at": "zone-boundary point k = (0, 1, 0)", "least_direct_gap_eV": 2.01, "least_direct_gap_at": "near k = (0, 0.51, 0)", "band_gap_with_spin_orbit_eV": 1.57, "least_direct_gap_with_spin_orbit_eV": 1.73}, "measured": ["Measured on BiCuSO (tetragonal ZrCuSiAs type, P4/nmm): band gap 1.1 eV (powder, 300 K, UV-Vis diffuse reflectance).", "Measured on BiCuOS (P4/nmm): band gap 1.07 eV (powder, infrared diffuse reflectance).", "Measured on BiCuSO (P4/nmm): band gap 1.07 eV (approximate)."], "ground_state": {"method": "r²SCAN", "program": "dft", "energy_above_hull_meV_per_atom": 86, "band_gap_eV": 1.13, "band_gap_with_spin_orbit_eV": 0.89, "magnetic_order": "none"}, "notes_on_the_results": {"notes": ["The remaining notes are on the crystal's structure and ground state.", "The crystal's relaxation began in space group P2_1 with 16 atoms in the primitive cell, and ended within 0.03 Å of the higher symmetry of space group C222_1.", "The crystal lies 86 meV per atom above another structure of this formula, one from OQMD in space group P4/nmm."]}, "run_times": {"this_property": ["HSE06 single point with band energies, 2 runs (16 atoms): 21 s (12 k-points, bands at 5 k-points) and 79 s (75 k-points, bands at 10 k-points) on 16 vCPUs (AMD EPYC).", "HSE06+SOC single point with band energies (16 atoms, 12 k-points, bands at 5 k-points): 2.1 min on 32 vCPUs (AMD EPYC).", "Together these used 94 vCPU-minutes."]}}